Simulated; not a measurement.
{"series": "dissociative adsorption, as the crystal changes (reaction: NH₂N(CH₃)₂(g) → NH₂* + N(CH₃)₂*; face: (0001)-2×2 with metal adatoms; cover of the other sites: none; site: an adatom and the nearest rest atom)", "what_changes": "the crystal", "about": "These values are gathered from the members' own records, and the series may have further members that aren't given here. A pair of members is compared in the methods that have both. The methods disagree on it if two put it in opposite orders, each by more than any stated margin, and it's otherwise too close to tell if one is within that margin. Signs are counted likewise. A percentage is null where the mean size is within the margin. Agreement between methods doesn't show that they're right.", "quantities": [{"quantity": "the barrier from the lowest earlier minimum on the surface to the saddle, in eV", "methods_and_checks": ["Plane-wave PAW DFT on slabs in the DFT code, with no zero-point terms. A learned potential proposed the structures, r²SCAN+rVV10 converged them, and any other method is a single point on those. This sort of step missed our check against measurements. Against 3 measured activation energies of hydrides' and HCl's sticking on Si(001) and Ge(001), with zero-point terms added and the lowest of our mechanisms for each, r²SCAN+rVV10 was off by 0.33 eV on average (98% of their mean size), and too low in each. On the same structures the error was 0.26 eV (77%) in HSE06-D3(BJ), 0.21 eV (62%) in rev-vdW-DF2, 0.19 eV (57%) in RPBE. An apparent activation energy of sticking is only a rough measure of the saddle's energy from the gas. RPBE has no dispersion term, so can put a state that dispersion binds, as it does a large adsorbed molecule, far too high. The methods' agreement is therefore also counted without it."], "members": [{"member": "GaN, at an adatom and the nearest rest atom (bare Ga and bare Ga)", "r²SCAN+rVV10": 0.85, "HSE06-D3(BJ)": 1.23, "rev-vdW-DF2": 0.81, "RPBE": 0.79}, {"member": "InN, at an adatom and the nearest rest atom (bare In and bare In)", "note": "Its own record lists a doubt. One of its states has partly filled levels, and so no true spin state.", "r²SCAN+rVV10": 0.82, "HSE06-D3(BJ)": 1.11, "rev-vdW-DF2": 0.77, "RPBE": 0.71}], "agreement": {"margin": 0.03, "all methods but RPBE": {"on_each_member's_sign": {"agree": 2, "disagree": 0}, "on_each_pair's_order": {"agree": 0, "disagree": 0, "too_close_to_tell": 1}}, "all methods": {"on_each_member's_sign": {"agree": 2, "disagree": 0}, "on_each_pair's_order": {"agree": 0, "disagree": 0, "too_close_to_tell": 1}}, "HSE06-D3(BJ) against r²SCAN+rVV10": {"on_each_member's_sign": {"agree": 2, "disagree": 0}, "on_each_pair's_order": {"agree": 0, "disagree": 0, "too_close_to_tell": 1}, "mean_difference": 0.335, "mean_absolute_difference_as_percent_of_the_mean_size": 40.1, "mean_absolute_difference_in_changes_between_members_as_percent_of_their_mean_size": 300.0}, "rev-vdW-DF2 against r²SCAN+rVV10": {"on_each_member's_sign": {"agree": 2, "disagree": 0}, "on_each_pair's_order": {"agree": 0, "disagree": 0, "too_close_to_tell": 1}, "mean_difference": -0.045, "mean_absolute_difference_as_percent_of_the_mean_size": 5.4, "mean_absolute_difference_in_changes_between_members_as_percent_of_their_mean_size": 33.3}, "RPBE against r²SCAN+rVV10": {"on_each_member's_sign": {"agree": 2, "disagree": 0}, "on_each_pair's_order": {"agree": 0, "disagree": 0, "too_close_to_tell": 1}, "mean_difference": -0.085, "mean_absolute_difference_as_percent_of_the_mean_size": 10.2, "mean_absolute_difference_in_changes_between_members_as_percent_of_their_mean_size": 166.7}}}, {"quantity": "the largest rise on the whole way from the reactants to the products, any desorption included, in eV", "methods_and_checks": ["Plane-wave PAW DFT on slabs in the DFT code, with no zero-point terms. A learned potential proposed the structures, r²SCAN+rVV10 converged them, and any other method is a single point on those. This sort of step missed our check against measurements. Against 3 measured activation energies of hydrides' and HCl's sticking on Si(001) and Ge(001), with zero-point terms added and the lowest of our mechanisms for each, r²SCAN+rVV10 was off by 0.33 eV on average (98% of their mean size), and too low in each. On the same structures the error was 0.26 eV (77%) in HSE06-D3(BJ), 0.21 eV (62%) in rev-vdW-DF2, 0.19 eV (57%) in RPBE. An apparent activation energy of sticking is only a rough measure of the saddle's energy from the gas. RPBE has no dispersion term, so can put a state that dispersion binds, as it does a large adsorbed molecule, far too high. The methods' agreement is therefore also counted without it."], "members": [{"member": "GaN, at an adatom and the nearest rest atom (bare Ga and bare Ga)", "r²SCAN+rVV10": 0.85, "HSE06-D3(BJ)": 1.23, "rev-vdW-DF2": 0.81, "RPBE": 0.79}, {"member": "InN, at an adatom and the nearest rest atom (bare In and bare In)", "note": "Its own record lists a doubt. One of its states has partly filled levels, and so no true spin state.", "r²SCAN+rVV10": 0.82, "HSE06-D3(BJ)": 1.11, "rev-vdW-DF2": 0.77, "RPBE": 0.71}], "agreement": {"margin": 0.03, "all methods but RPBE": {"on_each_member's_sign": {"agree": 2, "disagree": 0}, "on_each_pair's_order": {"agree": 0, "disagree": 0, "too_close_to_tell": 1}}, "all methods": {"on_each_member's_sign": {"agree": 2, "disagree": 0}, "on_each_pair's_order": {"agree": 0, "disagree": 0, "too_close_to_tell": 1}}, "HSE06-D3(BJ) against r²SCAN+rVV10": {"on_each_member's_sign": {"agree": 2, "disagree": 0}, "on_each_pair's_order": {"agree": 0, "disagree": 0, "too_close_to_tell": 1}, "mean_difference": 0.335, "mean_absolute_difference_as_percent_of_the_mean_size": 40.1, "mean_absolute_difference_in_changes_between_members_as_percent_of_their_mean_size": 300.0}, "rev-vdW-DF2 against r²SCAN+rVV10": {"on_each_member's_sign": {"agree": 2, "disagree": 0}, "on_each_pair's_order": {"agree": 0, "disagree": 0, "too_close_to_tell": 1}, "mean_difference": -0.045, "mean_absolute_difference_as_percent_of_the_mean_size": 5.4, "mean_absolute_difference_in_changes_between_members_as_percent_of_their_mean_size": 33.3}, "RPBE against r²SCAN+rVV10": {"on_each_member's_sign": {"agree": 2, "disagree": 0}, "on_each_pair's_order": {"agree": 0, "disagree": 0, "too_close_to_tell": 1}, "mean_difference": -0.085, "mean_absolute_difference_as_percent_of_the_mean_size": 10.2, "mean_absolute_difference_in_changes_between_members_as_percent_of_their_mean_size": 166.7}}}, {"quantity": "the saddle's energy from the gas, in eV", "methods_and_checks": ["Plane-wave PAW DFT on slabs in the DFT code, with no zero-point terms. A learned potential proposed the structures, r²SCAN+rVV10 converged them, and any other method is a single point on those. This sort of step missed our check against measurements. Against 3 measured activation energies of hydrides' and HCl's sticking on Si(001) and Ge(001), with zero-point terms added and the lowest of our mechanisms for each, r²SCAN+rVV10 was off by 0.33 eV on average (98% of their mean size), and too low in each. On the same structures the error was 0.26 eV (77%) in HSE06-D3(BJ), 0.21 eV (62%) in rev-vdW-DF2, 0.19 eV (57%) in RPBE. An apparent activation energy of sticking is only a rough measure of the saddle's energy from the gas. RPBE has no dispersion term, so can put a state that dispersion binds, as it does a large adsorbed molecule, far too high. The methods' agreement is therefore also counted without it."], "members": [{"member": "GaN, at an adatom and the nearest rest atom (bare Ga and bare Ga)", "r²SCAN+rVV10": -0.78, "HSE06-D3(BJ)": -0.44, "rev-vdW-DF2": -0.56, "RPBE": 0.38}, {"member": "InN, at an adatom and the nearest rest atom (bare In and bare In)", "note": "Its own record lists a doubt. One of its states has partly filled levels, and so no true spin state.", "r²SCAN+rVV10": -0.77, "HSE06-D3(BJ)": -0.5, "rev-vdW-DF2": -0.57, "RPBE": 0.25}], "agreement": {"margin": 0.03, "all methods but RPBE": {"on_each_member's_sign": {"agree": 2, "disagree": 0}, "on_each_pair's_order": {"agree": 0, "disagree": 0, "too_close_to_tell": 1}}, "all methods": {"on_each_member's_sign": {"agree": 0, "disagree": 2}, "on_each_pair's_order": {"agree": 0, "disagree": 0, "too_close_to_tell": 1}}, "HSE06-D3(BJ) against r²SCAN+rVV10": {"on_each_member's_sign": {"agree": 2, "disagree": 0}, "on_each_pair's_order": {"agree": 0, "disagree": 0, "too_close_to_tell": 1}, "mean_difference": 0.305, "mean_absolute_difference_as_percent_of_the_mean_size": 39.4, "mean_absolute_difference_in_changes_between_members_as_percent_of_their_mean_size": null}, "rev-vdW-DF2 against r²SCAN+rVV10": {"on_each_member's_sign": {"agree": 2, "disagree": 0}, "on_each_pair's_order": {"agree": 0, "disagree": 0, "too_close_to_tell": 1}, "mean_difference": 0.21, "mean_absolute_difference_as_percent_of_the_mean_size": 27.1, "mean_absolute_difference_in_changes_between_members_as_percent_of_their_mean_size": null}, "RPBE against r²SCAN+rVV10": {"on_each_member's_sign": {"agree": 0, "disagree": 2}, "on_each_pair's_order": {"agree": 0, "disagree": 0, "too_close_to_tell": 1}, "mean_difference": 1.09, "mean_absolute_difference_as_percent_of_the_mean_size": 140.6, "mean_absolute_difference_in_changes_between_members_as_percent_of_their_mean_size": null}}}, {"quantity": "the adsorption energy, in eV", "methods_and_checks": ["Plane-wave PAW DFT on slabs in the DFT code, with no zero-point terms. A learned potential proposed the structures, r²SCAN+rVV10 converged them, and any other method is a single point on those. This sort of step missed our check against measurements. Against 3 measured activation energies of hydrides' and HCl's sticking on Si(001) and Ge(001), with zero-point terms added and the lowest of our mechanisms for each, r²SCAN+rVV10 was off by 0.33 eV on average (98% of their mean size), and too low in each. On the same structures the error was 0.26 eV (77%) in HSE06-D3(BJ), 0.21 eV (62%) in rev-vdW-DF2, 0.19 eV (57%) in RPBE. An apparent activation energy of sticking is only a rough measure of the saddle's energy from the gas. RPBE has no dispersion term, so can put a state that dispersion binds, as it does a large adsorbed molecule, far too high. The methods' agreement is therefore also counted without it."], "members": [{"member": "GaN, at an adatom and the nearest rest atom (bare Ga and bare Ga)", "r²SCAN+rVV10": -1.63, "HSE06-D3(BJ)": -1.66, "rev-vdW-DF2": -1.38, "RPBE": -0.41}, {"member": "InN, at an adatom and the nearest rest atom (bare In and bare In)", "note": "Its own record lists a doubt. In its adsorbed state a bond of the surface's own has already changed. One of its states has partly filled levels, and so no true spin state.", "r²SCAN+rVV10": -1.58, "HSE06-D3(BJ)": -1.62, "rev-vdW-DF2": -1.34, "RPBE": -0.46}], "agreement": {"margin": 0.03, "all methods but RPBE": {"on_each_member's_sign": {"agree": 2, "disagree": 0}, "on_each_pair's_order": {"agree": 1, "disagree": 0}}, "all methods": {"on_each_member's_sign": {"agree": 2, "disagree": 0}, "on_each_pair's_order": {"agree": 0, "disagree": 1}}, "HSE06-D3(BJ) against r²SCAN+rVV10": {"on_each_member's_sign": {"agree": 2, "disagree": 0}, "on_each_pair's_order": {"agree": 1, "disagree": 0}, "mean_difference": -0.035, "mean_absolute_difference_as_percent_of_the_mean_size": 2.2, "mean_absolute_difference_in_changes_between_members_as_percent_of_their_mean_size": 20.0}, "rev-vdW-DF2 against r²SCAN+rVV10": {"on_each_member's_sign": {"agree": 2, "disagree": 0}, "on_each_pair's_order": {"agree": 1, "disagree": 0}, "mean_difference": 0.245, "mean_absolute_difference_as_percent_of_the_mean_size": 15.3, "mean_absolute_difference_in_changes_between_members_as_percent_of_their_mean_size": 20.0}, "RPBE against r²SCAN+rVV10": {"on_each_member's_sign": {"agree": 2, "disagree": 0}, "on_each_pair's_order": {"agree": 0, "disagree": 1}, "mean_difference": 1.17, "mean_absolute_difference_as_percent_of_the_mean_size": 72.9, "mean_absolute_difference_in_changes_between_members_as_percent_of_their_mean_size": 200.0}}}, {"quantity": "the reaction energy, in eV", "methods_and_checks": ["Plane-wave PAW DFT on slabs in the DFT code, with no zero-point terms. A learned potential proposed the structures, r²SCAN+rVV10 converged them, and any other method is a single point on those. This sort of step missed our check against measurements. Against 3 measured activation energies of hydrides' and HCl's sticking on Si(001) and Ge(001), with zero-point terms added and the lowest of our mechanisms for each, r²SCAN+rVV10 was off by 0.33 eV on average (98% of their mean size), and too low in each. On the same structures the error was 0.26 eV (77%) in HSE06-D3(BJ), 0.21 eV (62%) in rev-vdW-DF2, 0.19 eV (57%) in RPBE. An apparent activation energy of sticking is only a rough measure of the saddle's energy from the gas. RPBE has no dispersion term, so can put a state that dispersion binds, as it does a large adsorbed molecule, far too high. The methods' agreement is therefore also counted without it."], "members": [{"member": "GaN, at an adatom and the nearest rest atom (bare Ga and bare Ga)", "r²SCAN+rVV10": -3.58, "HSE06-D3(BJ)": -3.59, "rev-vdW-DF2": -3.15, "RPBE": -2.61}, {"member": "InN, at an adatom and the nearest rest atom (bare In and bare In)", "note": "Its own record lists a doubt. One of its states has partly filled levels, and so no true spin state.", "r²SCAN+rVV10": -2.85, "HSE06-D3(BJ)": -2.77, "rev-vdW-DF2": -2.41, "RPBE": -1.96}], "agreement": {"margin": 0.03, "all methods but RPBE": {"on_each_member's_sign": {"agree": 2, "disagree": 0}, "on_each_pair's_order": {"agree": 1, "disagree": 0}}, "all methods": {"on_each_member's_sign": {"agree": 2, "disagree": 0}, "on_each_pair's_order": {"agree": 1, "disagree": 0}}, "HSE06-D3(BJ) against r²SCAN+rVV10": {"on_each_member's_sign": {"agree": 2, "disagree": 0}, "on_each_pair's_order": {"agree": 1, "disagree": 0}, "mean_difference": 0.035, "mean_absolute_difference_as_percent_of_the_mean_size": 1.4, "mean_absolute_difference_in_changes_between_members_as_percent_of_their_mean_size": 12.3}, "rev-vdW-DF2 against r²SCAN+rVV10": {"on_each_member's_sign": {"agree": 2, "disagree": 0}, "on_each_pair's_order": {"agree": 1, "disagree": 0}, "mean_difference": 0.435, "mean_absolute_difference_as_percent_of_the_mean_size": 13.5, "mean_absolute_difference_in_changes_between_members_as_percent_of_their_mean_size": 1.4}, "RPBE against r²SCAN+rVV10": {"on_each_member's_sign": {"agree": 2, "disagree": 0}, "on_each_pair's_order": {"agree": 1, "disagree": 0}, "mean_difference": 0.93, "mean_absolute_difference_as_percent_of_the_mean_size": 28.9, "mean_absolute_difference_in_changes_between_members_as_percent_of_their_mean_size": 11.0}}}]}